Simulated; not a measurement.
{"formula": "SrAl2H8", "space_group": "C2/m", "property": "effective masses", "method": {"name": "r²SCAN without spin–orbit coupling or phonons, as the bare bands' conductivity masses, averaged over each edge's carriers at 300 K", "program": "The DFT code and BoltzTraP2 26.3.1", "known_error": "In our tests against HSE06 with spin–orbit coupling, r²SCAN's mean masses were 8% off for the electrons of 12 semiconductors and 13% off for the holes of nine, which were mostly too light."}, "notes": ["A carrier's mass is the harmonic mean over directions.", "The distance to the next band is the least at one k-point, among the states within 0.1 eV of the edge.", "Coordinates of k are in the reciprocal axes of the conventional cell.", "The remaining notes are on the crystal's structure and ground state.", "The gap in r²SCAN is typically 20 to 30% too narrow, by our tests."], "values": {"electron_mass_mₑ": 0.57, "electron_masses_by_direction_mₑ": {"at 5° from the normal to the ab plane": 0.35, "at 5° from a": 0.81, "along b": 0.84}, "electron_density_of_states_mass_mₑ": 0.61, "effective_density_of_conduction_states_at_300_K_per_cm3": 1.2e+19, "conduction_bottom_at": "Γ", "distance_to_the_next_conduction_band_eV": 1.35, "hole_mass_mₑ": 1.1, "hole_masses_by_direction_mₑ": {"along b": 0.82, "at 22° from [10−1]": 1.1, "at 28° from [101]": 1.7}, "hole_density_of_states_mass_mₑ": 3.5, "effective_density_of_valence_states_at_300_K_per_cm3": 1.6e+20, "valence_top_at": "near k = (0.17, 0.26, −0.22)", "distance_to_the_next_valence_band_eV": 0.36}, "structure": {"cell": {"a": 12.306, "b": 4.904, "c": 4.646, "beta": 110.81}, "sites": [["Sr", "2a", 0, 0, 0], ["Al", "4i", 0.3447, 0, 0.3992], ["H", "4i", 0.2062, 0, 0.322], ["H", "4i", 0.4123, 0, 0.7727], ["H", "8j", 0.1124, 0.2302, 0.7259]], "relaxed_in": "r²SCAN", "starting_structure": "a calculated one, made by putting other elements into a structure from the Materials Project or the Crystallography Open Database and relaxing it with the learned potential PET-OMat"}, "ground_state": {"method": "r²SCAN", "program": "dft", "energy_above_hull_meV_per_atom": 41, "magnetic_order": "none"}, "run_times": {"this_property": ["r²SCAN single point with band energies, 2 runs (11 atoms, 75 k-points): 6 s (bands at 1 k-point) and 11 s (bands at 116 k-points) on 4 vCPUs (Intel Xeon).", "r²SCAN single point with band energies, 4 runs (11 atoms, 75 k-points): from 5 s (bands at 290 k-points) to 7 s (bands at 320 k-points) on 16 vCPUs (Intel Xeon), summing to 24 s.", "BoltzTraP2, band interpolation and Boltzmann transport (11 atoms, 3 bands, 613 irreducible k-points): 8 s on 4 vCPUs (Intel Xeon).", "Together these used 8.1 vCPU-minutes."]}}